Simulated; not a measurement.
{"property": "capture of carriers at a defect's level", "host": "monoclinic HfO₂", "formula": "HfO2", "space_group": "P2_1/c", "defect": "S on a site of O next to Ti on a site of Hf", "symbol": "S_O–Ti_Hf", "level": "(-1/-2)", "lies_on": "site 2 of O's 2 kinds (3 Hf at a mean 2.08 Å in the crystal)", "method": "Every value is calculated by DFT, and not measured, in our plane-wave PAW DFT code. Each is under its method's name: the screened hybrid HSE06; DD-r²SCAN, which is r²SCAN with a share of 1/ε∞ = 0.22 of unscreened exact exchange; the middle-range hybrid HISS; or plain r²SCAN, whose gap is too narrow. The cell has 144 sites, on r²SCAN's lattice, with one mean-value k-point and smooth cutoffs centred on 510 eV (HSE06 and HISS) and 540 eV (DD-r²SCAN and r²SCAN). Each charge's start came from a search of many sites, shapes and spins in r²SCAN and HSE06, on an earlier build. HSE06 relaxed those starts. To find two states that a downhill path joins, one charge's structure is then given the other charge and relaxed. Each method relaxed both states at those spins, and followed each along the line through the minima, with closed shells kept unpolarised. Lower electronic states were searched for at both minima's structures, and not at the other points. The points take a looser SCF tolerance than the default, which moved a test's energy by under 0.2 meV. Where the carrier leaves its orbital on the defect, the difference of the two curves is extended as a straight line. Levels have Kumagai and Oba's correction (Phys. Rev. B 89, 195205), and count from that method's own band edges. The ions beyond the cell are added, as a second vibration that a point charge displaces, to the relaxation energies, Huang–Rhys factors, light, barriers and cross-sections. Cross-sections follow Alkauskas, Yan and Van de Walle (Phys. Rev. B 90, 075202), on each method's anharmonic curves. All take HSE06's electron–phonon coupling with the bands within 26 meV of the edge, uncorrected for the cell's charge, and a point charge's Sommerfeld factor at HSE06's harmonic mean mass. That analysis is by our own code. There is no spin–orbit coupling, dispersion term, vibrational entropy or narrowing of the gap by vibrations.", "lab_check": {"result": "This kind missed most of the marks that were set before it was compared with measurements. Only its levels passed. The figures are HSE06's, mostly for Si, Ge and GaN, and no gate oxide or silicon nitride was checked.", "levels": "Passed in HSE06 and DD-r²SCAN, and missed in the other two. 55 of 57 were found, and missed by 0.13 eV on average (10% of the gap), and by up to 0.67. DD-r²SCAN's missed by 0.13, HISS's by 0.18 and r²SCAN's by 0.28. Differences within a host missed by 0.14 eV, which is 90% of their mean size, though those over 0.2 eV had the right sign in 93% of pairs. The only three in oxides (Ga₂O₃ and ZnO) were all about 0.4 eV too shallow (34 to 71% of their depth). HSE06's gaps of GaN and AlN are 8% too narrow, and the other hybrids' 5 to 16% too wide. Oxides' gaps may be further off.", "relaxation_energies": "Missed. 20 were too large by 0.17 eV on average (53% of the measured mean), as an offset and not a factor, and the other hybrids' were larger still. In GaN about 0.07 eV of that comes from how the measured ones are defined. Changes within a host were good to 28%, and those over 0.1 eV had the right sign in 96% of pairs. Ten phonon energies were 37% too low, largely as they leave out the ions beyond the cell.", "light": "Missed. All 16 energies were too low, by 0.45 eV on average (17%; DD-r²SCAN's missed by 12% and HISS's by 11%) and by up to 1.3 in ZnO, though changes over 0.2 eV within a host all had the right sign. Ten widths in GaN were within 11% on average, but their order was unreliable.", "cross_sections": "Missed badly. 30 of 44 got a value. The 16 that release under three times their relaxation energy were off by a median factor of 10, and by up to 10⁵. The other 14 were off by a median factor of about 6,000, and by up to 10¹⁰ or more, nearly all too low, as were all 7 at attractive centres.", "barriers": "Missed. The cross-sections' own had a value for only 11, which missed by 0.02 eV on average, or as much as their size. Of the 16 classical barriers on the curves, 8 were under 0.1 eV, and the rest were 0.12 to 2.3 eV. So a high barrier or a small cross-section here doesn't show that the real capture is slow."}, "known_error": "A random sample, of 69 levels of 25 defects, was repeated in HSE06 in a cell about twice as large, at one k-point. In gaps over 2 eV the levels moved by 0.3% of the gap on average, the relaxation energies by 1.5% of their mean and the barriers by 5% of theirs. In narrower gaps those were 1.3%, 7% and 27%, the last mostly in a few cases. Cross-sections typically moved under twofold, but at worst by over 10⁵ (in Ge). By the later, fuller set of those repeats, about one in nine distances between the minima, and one in seven Huang–Rhys factors, moved by 10% or more. Searching 26 crossings in all coordinates changed their barriers by about 20% of their mean, and lowered 5 by over 0.1 eV. In a small cell, VASP's HSE06 repeated 172 sums of the two relaxation energies to 0.3% of their mean in the wider gaps, and to 0.5% in the narrower. In one more it ended in another electronic state, and was 55% higher. A barrier that rests on an extended curve is rough. Searching 61 defects again, with three times the random moves, found a lower state at 7 of their 183 stable charges (4%).", "definitions": "Q is the mass-weighted distance along the straight line from the higher charge's minimum (x = 0) to the lower's (x = 1). A charge's relaxation energy is its energy at the other's structure above its own minimum. Its phonon energy is from the cell's curvature along Q about that minimum, and its Huang–Rhys factor counts the phonons in its relaxation. A barrier on the curves is the least classical energy at which the two states meet, with the carrier at its band's edge. Tunnelling or a crossing off the line can make a real activation energy far lower, and a repulsive centre's field adds to it. Marcus's is (released − λ)²/4λ, for the mean relaxation energy λ, where the two are within twofold. A capture is inverted if it releases more than the final charge's relaxation energy. Light's energies are vertical ones, between the level and that band's edge. They're given where they lie in the gap and both charges keep the carrier on the defect, and don't show that it glows. A width is at half height, for a Gaussian. It takes one vibration along the line for all those in the cell, and so is narrower than they would give wherever soft and stiff ones both take part. A cross-section is for direct capture by many phonons alone, into one final structure, and is the coefficient over √(3kT/m), with the density-of-states mass. It leaves out capture through excited or hydrogen-like states, other vibrations, Auger capture and light, so a real one can be far larger. The carrier is taken to be in its band, though many oxides trap holes by themselves. A host's atom between the sites, with an empty site beside it, has sometimes just swung aside by about 1 Å, with its bonds whole. A small v is a vacancy.", "notes_with_values_in_HSE06_unless_they_name_another_method": ["In this host HSE06 traps a hole with no defect, about 0.11 eV from its band's edge. So a defect binds one only by as much as its level is deeper than that.", "Some of these results are doubtful; see the notes after them."], "band_gap_eV": {"HSE06": 5.72, "DD-r²SCAN": 6.58, "HISS": 6.58, "r²SCAN": 4.59}, "level_above_valence_band_eV": {"HSE06": 5.34, "DD-r²SCAN": 5.74, "HISS": 5.94, "r²SCAN": 4.45}, "distance_between_the_minima_u½Å": {"HSE06": 2.83, "DD-r²SCAN": 2.78, "HISS": 2.57, "r²SCAN": 2.94}, "longest_move_of_an_atom_Å": {"HSE06": 0.23, "DD-r²SCAN": 0.22, "HISS": 0.2, "r²SCAN": 0.24}, "part_of_each_relaxation_energy_from_ions_beyond_the_cell_eV": 0.28, "states": [{"charge": -1, "net_spin_μB": 1, "structure_in_HSE06": "One S lies 0.54 Å from a 3-fold site of O, with 1 Ti at 2.31 Å, 2 Hf at 2.40 to 2.49 Å and 8 O at 2.73 to 3.04 Å. One Ti lies 0.48 Å from a 7-fold site of Hf, with 5 O at 1.90 to 2.19 Å and 1 S at 2.31 Å. Those two atoms are 2.31 Å apart.", "relaxation_energy_eV": {"HSE06": 0.9, "DD-r²SCAN": 0.96, "HISS": 1.01, "r²SCAN": 0.75}, "phonon_energy_meV": {"HSE06": 29, "DD-r²SCAN": 31, "HISS": 34, "r²SCAN": 25}, "Huang_Rhys_factor": {"HSE06": 25.0, "DD-r²SCAN": 25.0, "HISS": 25.0, "r²SCAN": 22.0}}, {"charge": -2, "net_spin_μB": 2, "structure_in_HSE06": "One S lies 0.59 Å from a 3-fold site of O, with 1 Ti at 2.31 Å, 2 Hf at 2.37 to 2.49 Å and 7 O at 2.74 to 3.01 Å. One Ti lies 0.37 Å from a 7-fold site of Hf, with 6 O at 2.11 to 2.62 Å and 1 S at 2.31 Å. Those two atoms are 2.31 Å apart.", "relaxation_is_a_rough_one_from_an_extended_curve_in": "HSE06 and r²SCAN", "relaxation_energy_eV": {"HSE06": 0.86, "DD-r²SCAN": 0.93, "HISS": 0.99, "r²SCAN": 0.68}, "phonon_energy_meV": {"HSE06": 25, "DD-r²SCAN": 27, "HISS": 30, "r²SCAN": 21}, "Huang_Rhys_factor": {"HSE06": 26.0, "DD-r²SCAN": 27.0, "HISS": 27.0, "r²SCAN": 22.0}}], "electron_capture": {"reaction": "S_O–Ti_Hf(-1) + e⁻ → S_O–Ti_Hf(-2)", "centre": "repulsive", "energy_released_eV": {"HSE06": 0.37, "DD-r²SCAN": 0.84, "HISS": 0.63, "r²SCAN": 0.13}, "barrier_rests_on_an_extended_curve_in": "r²SCAN", "barrier_on_the_curves_eV": {"HSE06": 0.08, "DD-r²SCAN": 0.0, "HISS": 0.04}, "Marcus's_barrier_eV": {"HSE06": 0.07, "DD-r²SCAN": 0.0, "HISS": 0.03, "r²SCAN": 0.12}, "absorbed_light_that_frees_the_carrier_eV": {"HSE06": 1.27, "DD-r²SCAN": 1.81, "HISS": 1.64, "r²SCAN": 0.88}, "direct_multiphonon_cross_section_at_300_K_cm²": {"HSE06": 5.6e-18, "DD-r²SCAN": 9.2e-17, "HISS": 2.1e-17, "r²SCAN": 1.1e-18}, "its_range_among_the_hybrids_in_decades": 1.2, "in_HSE06": {"coupling_eV_per_u½Å": 0.022, "coupling_taken_at": "S_O–Ti_Hf(-2)", "Sommerfeld_factor_at_300_K": 0.009, "coefficient_at_300_K_cm³_per_s": 5.2e-11, "cross_section_cm²": {"150 K": 5.8e-19, "450 K": 1.7e-17}, "its_activation_energy_near_300_K_eV": 0.08}}, "hole_capture": {"reaction": "S_O–Ti_Hf(-2) + h⁺ → S_O–Ti_Hf(-1)", "centre": "attractive", "energy_released_eV": {"HSE06": 5.34, "DD-r²SCAN": 5.74, "HISS": 5.94, "r²SCAN": 4.45}, "barrier_rests_on_an_extended_curve_in": "HSE06, DD-r²SCAN, HISS and r²SCAN", "barrier_on_the_curves_eV": {"HSE06": "over 2.5", "DD-r²SCAN": "over 2.5", "HISS": "over 2.5", "r²SCAN": "over 2.5"}, "Marcus's_barrier_eV": {"HSE06": "over 2.5", "DD-r²SCAN": "over 2.5", "HISS": "over 2.5", "r²SCAN": "over 2.5"}, "emitted_light_eV": {"HSE06": 4.44, "DD-r²SCAN": 4.77, "HISS": 4.93, "r²SCAN": 3.71}, "its_width_at_0_K_eV": {"HSE06": 0.45, "DD-r²SCAN": 0.46, "HISS": 0.48, "r²SCAN": 0.42}, "doubts_on_the_cross_section": "In HSE06 the capture releases over three times its relaxation energy, where one vibration gives far too little, and other routes usually take over. An attractive centre often captures much faster through its hydrogen-like states.", "direct_multiphonon_cross_section_at_300_K_cm²": {"HSE06": "under 1e-24", "DD-r²SCAN": "under 1e-24", "HISS": "under 1e-24", "r²SCAN": "under 1e-24"}, "in_HSE06": {"coupling_eV_per_u½Å": 0.0059, "coupling_taken_at": "S_O–Ti_Hf(-2)", "Sommerfeld_factor_at_300_K": 30.0}}, "agreement_between_methods": {"the_level_lies": {"in the gap's upper half": "HSE06, DD-r²SCAN, HISS and r²SCAN"}, "the_lower_barrier_on_the_curves_is": {"the electron's": "HSE06, DD-r²SCAN, HISS and r²SCAN"}, "the_electron's_capture_is": {"not inverted": "HSE06, DD-r²SCAN, HISS and r²SCAN"}, "the_hole's_capture_is": {"inverted": "HSE06, DD-r²SCAN, HISS and r²SCAN"}, "range_of_λ_among_the_hybrids_as_percent_of_its_mean": 13}, "atoms_in_HSE06": {"orbital_that_takes_the_carrier": "By Löwdin's projections at x = 0.5 and one k-point, which can make like atoms differ, it has 77% on Ti1 (mostly d), and 1% on the half of the atoms that is furthest from the defect.", "bonds_and_near_distances_that_change_most_Å_from_-1_to_-2": ["O6–Ti1 2.970 → 2.618", "O1–Ti1 1.903 → 2.117", "O3–Ti1 2.117 → 2.246", "Hf5–O4 2.242 → 2.139", "O2–Ti1 2.011 → 2.109", "Hf3–O1 2.126 → 2.056"], "columns": "atom | place at x = 0, in Å from the defect's middle | move to x = 1, in Å | moments at x = 0 and 1, in μB | Bader charges likewise", "nearest_atoms": ["S1 | 0.45 1.02 -0.30 | 0.03 0.06 0.06 | 0.03 0.06 | -1.18 -1.21", "Ti1 | -0.45 -1.02 0.30 | -0.16 0.10 -0.13 | 0.85 1.51 | 2.02 1.62", "O1 | 1.27 -1.82 0.35 | 0.02 -0.02 -0.01 | 0.00 0.02 | -1.33 -1.35", "O2 | -1.62 -2.34 1.26 | -0.03 -0.04 0.01 | 0.02 0.04 | -1.39 -1.41", "O3 | 0.21 -0.25 2.16 | -0.06 -0.01 0.02 | 0.02 0.01 | -1.34 -1.35", "O4 | -1.11 -2.12 -1.38 | -0.01 -0.10 -0.09 | 0.02 0.04 | -1.41 -1.42", "O5 | -2.04 0.34 0.98 | -0.11 0.12 0.06 | 0.00 0.02 | -1.41 -1.41", "Hf1 | 2.63 2.02 -0.43 | 0.02 0.00 0.00 | 0.00 0.02 | 2.67 2.65", "Hf2 | -0.02 1.53 -2.69 | 0.02 -0.01 0.05 | 0.01 0.02 | 2.69 2.68", "O6 | -1.72 0.54 -1.89 | 0.03 -0.09 0.11 | 0.01 0.01 | -1.37 -1.39", "Hf3 | 2.03 -1.11 2.21 | -0.07 0.00 -0.05 | 0.01 0.01 | 2.76 2.76", "Hf4 | 2.48 -3.25 -0.45 | -0.02 0.03 0.01 | 0.00 0.02 | 2.77 2.74", "Hf5 | 0.00 -3.64 -2.60 | 0.00 -0.01 -0.01 | 0.00 0.01 | 2.77 2.77"]}, "curves_in_HSE06": {"columns": "x | Q in u½Å | the cell's energy in eV above its own minimum, of S_O–Ti_Hf(-1) | of S_O–Ti_Hf(-2). Brackets mark a point that the curve leaves out, as one charge's electrons are changing their state there or before it, and a dash one that wasn't obtained.", "points": ["-1.50 | -4.25 | 2.624 | –", "-1.14 | -3.24 | 1.424 | –", "-0.79 | -2.23 | 0.627 | –", "-0.44 | -1.25 | 0.181 | (0.827)", "0.00 | 0.00 | 0.000 | (0.552)", "0.25 | 0.71 | 0.047 | 0.329", "0.50 | 1.41 | 0.173 | 0.150", "0.75 | 2.12 | 0.365 | 0.038", "1.00 | 2.83 | 0.616 | 0.000", "1.48 | 4.19 | 1.270 | 0.144", "1.98 | 5.60 | (2.182) | 0.610", "2.47 | 6.98 | – | 1.427", "2.94 | 8.31 | – | 2.653"]}, "host_crystal": {"primitive_cell_Å": ["5.1136 0.0000 -0.0068", "0.0000 5.1816 0.0000", "-0.8647 0.0000 5.2237"], "supercell_matrix": [[-1, 2, -1], [1, 2, 1], [2, -1, -1]], "nearest_image_Å": 12.4, "means_over_directions_in_r²SCAN": {"optical_permittivity": 4.55, "static_permittivity": 17.6, "mean_longitudinal_optical_phonon_meV": 83}, "masses_of_one_band_and_valley_in_HSE06": {"electron": {"density_of_states": 1.6, "harmonic_mean": 1.3}, "hole": {"density_of_states": 3.1, "harmonic_mean": 2.7}}}, "notes_on_the_results": {"notes_with_values_in_HSE06_unless_they_name_another_method": ["This S_O–Ti_Hf(-2) lies 0.10 eV above the lowest that was found at that charge, and so is metastable. The level between the two charges' lowest states is at 5.24 eV from the valence band's edge."]}, "run_times": ["HSE06 relaxation and search for lower electronic states in our DFT code, 4 runs (144 atoms): 51 to 67 s each on one H100.", "HSE06 in our DFT code: both charges' relaxations, the points of both curves, and the searches for lower electronic states (144 atoms): 364 s on one H100.", "HSE06 relaxation of the perfect supercell, and band edges in the primitive cell, in our DFT code (144 atoms): 19 s on one H200.", "HSE06 electron–phonon couplings with the band edges in our DFT code (144 atoms): 270 s on one H100.", "DD-r²SCAN in our DFT code: both charges' relaxations, the points of both curves, and the searches for lower electronic states (144 atoms): 468 s on one H100.", "DD-r²SCAN relaxation of the perfect supercell, and band edges in the primitive cell, in our DFT code (144 atoms): 17 s on one H200.", "HISS in our DFT code: both charges' relaxations, the points of both curves, and the searches for lower electronic states (144 atoms): 423 s on one H100.", "HISS relaxation of the perfect supercell, and band edges in the primitive cell, in our DFT code (144 atoms): 49 s on one H200.", "r²SCAN in our DFT code: both charges' relaxations, the points of both curves, and the searches for lower electronic states (144 atoms): 2,604 s on 32 vCPUs (AMD EPYC 9755).", "r²SCAN relaxation of the perfect supercell, and band edges in the primitive cell, in our DFT code (144 atoms): 20 s on 32 vCPUs (AMD EPYC)."]}